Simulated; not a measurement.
{"formula": "Pd7ZnP2Te2", "space_group": "I4/mmm", "property": "plasma frequency and Fermi velocity", "method": {"name": "r²SCAN", "program": "The DFT code and BoltzTraP2 26.3.1", "known_error": "In our tests on 28 metals, its plasma frequencies missed the measured ones by 13% in the median and were mostly too high, most of all in the magnets Fe and FeSn, at 1.7 and 2.6 times the measured."}, "notes": ["BoltzTraP2 interpolated the bands from 1596 irreducible k-points. The sums over the Fermi surface are at 300 K, without spin–orbit coupling. The plasma frequency is Drude's, unscreened. All electrons are taken to have one mean free path λ, which isn't calculated. Correlations that make electrons heavier are left out."], "structure": {"cell": {"a": 3.917, "c": 28.248}, "sites": [["Pd", "2a", 0, 0, 0], ["Pd", "4e", 0, 0, 0.1967], ["Pd", "8g", 0, 0.5, 0.0703], ["Zn", "2b", 0, 0, 0.5], ["P", "4e", 0, 0, 0.1149], ["Te", "4e", 0, 0, 0.2933]], "relaxed_in": "r²SCAN", "starting_structure": "a calculated one from the Alexandria database"}, "values": {"plasma_frequency_eV": 4.44, "rms_fermi_velocity_1e5_m_per_s": 5.67, "resistivity_times_mean_free_path_1e-16_ohm_m2": 15.7, "lowest_plasma_frequency_eV": 2.75, "highest_plasma_frequency_eV": 5.08, "resistivity_times_mean_free_path_along_best_axis_1e-16_ohm_m2": 12.6, "resistivity_times_mean_free_path_along_worst_axis_1e-16_ohm_m2": 30.2}, "ground_state": {"method": "r²SCAN", "program": "dft", "energy_above_hull_meV_per_atom": 79, "magnetic_order": "none"}, "notes_on_the_results": {"notes": ["The plasma frequency is 5.08 eV in the ab plane and 2.75 along c, with a root mean square of 4.44. On their own k-mesh, these sums have 0.43 states per eV and atom at the Fermi level.", "The resistivity times λ is 12.6 × 10⁻¹⁶ Ω m² in the ab plane and 30.2 along c, with a harmonic mean of 15.7."]}, "run_times": {"this_property": ["r²SCAN single point with band energies (12 atoms, 200 k-points, bands at 45 k-points): 41 s on 4 vCPUs (Intel Xeon).", "r²SCAN single point with band energies, 9 runs (12 atoms, 200 k-points): from 20 s (bands at 119 k-points) to 56 s (bands at 320 k-points) on 16 vCPUs, summing to 5.1 min.", "BoltzTraP2, band interpolation and Boltzmann transport, 5 runs (12 atoms, 9 bands): from 4 s (45 irreducible k-points) to 19 s (1,596 irreducible k-points) on 4 vCPUs (AMD EPYC), summing to 40 s.", "Together these used 88 vCPU-minutes."]}}